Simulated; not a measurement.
{"formula": "CoNi2Zn3", "space_group": "Cmmm", "property": "electric field gradients and quadrupole couplings", "method": {"name": "r²SCAN", "program": "our DFT code", "known_error": "In our tests on 74 crystals, none a known magnet or with a U, 83 quadrupole couplings lay typically 10% from the measured ones, but small ones can be far off, and in four salts with nearly degenerate d orbitals Fe's Mössbauer splittings were mostly 1.6 to 3 times too large."}, "notes": ["The gradients are for atoms at rest. Vzz is the tensor's principal value of largest size. A coupling is the size of eQVzz/h, for the isotope's tabulated quadrupole moment Q (Stone, IAEA, INDC(NDS)-0833, 2021). A site's number counts its element's sites in the structure's order.", "The gradients are those of the magnetic state, whose order, uneven filling of the orbitals or slight distortion can give a site a gradient or an asymmetry that the structure's symmetry forbids. Where it makes a site's atoms differ, the largest is given. An NQR line leaves out the hyperfine field of that order, which would split it.", "The remaining notes are on the crystal's structure and ground state.", "r²SCAN puts the magnetic metals Cr, Fe and Co too low in energy beside many of their compounds, so one that has been made can seem unstable, most of all where that element is among its competing phases.", "r²SCAN can give a metal moments that are too large, or that the real one lacks, and can choose the wrong order."], "caution": "Some of these results are doubtful; see the notes after them.", "values": {"sites": {"Co": {"Vzz_1e21_V_per_m2": 0.72, "asymmetry": 0.99, "isotope": "59Co", "quadrupole_coupling_size_MHz": 7.29, "highest_NQR_line_MHz": 1.4}, "Ni1": {"Vzz_1e21_V_per_m2": 2.35, "asymmetry": 0.08, "isotope": "61Ni", "quadrupole_coupling_size_MHz": 9.22, "highest_NQR_line_MHz": 4.61}, "Ni2": {"Vzz_1e21_V_per_m2": 1.59, "asymmetry": 0.22, "isotope": "61Ni", "quadrupole_coupling_size_MHz": 6.23, "highest_NQR_line_MHz": 3.14}, "Ni3": {"Vzz_1e21_V_per_m2": 2.52, "asymmetry": 0.08, "isotope": "61Ni", "quadrupole_coupling_size_MHz": 9.87, "highest_NQR_line_MHz": 4.94}, "Zn1": {"Vzz_1e21_V_per_m2": -1.61, "asymmetry": 0.21, "isotope": "67Zn", "quadrupole_coupling_size_MHz": 4.74, "highest_NQR_line_MHz": 1.41}, "Zn2": {"Vzz_1e21_V_per_m2": -1.7, "asymmetry": 0.09, "isotope": "67Zn", "quadrupole_coupling_size_MHz": 5.01, "highest_NQR_line_MHz": 1.5}}}, "structure": {"cell": {"a": 3.794, "b": 11.409, "c": 6.521}, "sites": [["Co", "4i", 0, 0.3324, 0], ["Ni", "2a", 0, 0, 0], ["Ni", "2d", 0, 0, 0.5], ["Ni", "4j", 0, 0.3337, 0.5], ["Zn", "4l", 0, 0.5, 0.2527], ["Zn", "8n", 0, 0.1654, 0.256]], "relaxed_in": "r²SCAN", "starting_structure": "a calculated one from the Alexandria database"}, "ground_state": {"method": "r²SCAN", "program": "our DFT code", "energy_above_hull_meV_per_atom": 40, "magnetic_order": "ferromagnetic"}, "notes_on_the_results": {"notes": ["At Co, a coarser mesh of k-points changes the gradient by 6%.", "By Löwdin's projections, Co's d orbitals hold 7.95 electrons, and dxy + dx²−y² − (dxz + dyz)/2 − dz² is +0.08, with z along the axis of Vzz. These counts move charge from anions to cations, so they compare only between sites with like neighbours, and to about 0.03 electron. A positive imbalance makes Vzz more positive, but uneven p orbitals, which aren't counted, often outweigh it.", "The gradient at Ni1, Ni2 and Ni3 is less sure than the known error says. In our repeats of gradients over 0.3 × 10²¹ V/m² that passed our other checks, our DFT code's and VASP's sizes differed by over a quarter at 17 of 48 sites of Ni and 12 of 44 of Ir, against 4% of all others.", "At Ni1, Ni2, Ni3, Zn1 and Zn2, a coarser mesh of k-points may change the gradient by up to a quarter, or by 0.04 × 10²¹ V/m² where it is small.", "Where the asymmetry is near 1, Vzz's sign and axis say little.", "The remaining notes are on the crystal's structure and ground state.", "The crystal's relaxation moved far from the starting structure."]}, "run_times": {"this_property": ["Our DFT code, r²SCAN single point with electric field gradients, 2 runs (12 atoms, spin-polarised): 64 s (648 k-points) and 97 s (1,344 k-points) on 16 vCPUs (AMD EPYC).", "Our DFT code, r²SCAN single point (12 atoms, 648 k-points, spin-polarised): 66 s on 16 vCPUs (AMD EPYC).", "Together these used 61 vCPU-minutes."]}}